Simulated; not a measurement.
{"material": "amorphous SiO₂/largely crystalline HfO₂ with an oxide layer of 75% W and 25% Ce", "family": "dipole layers between amorphous silica and largely crystalline hafnia", "design": {"dopant": "W", "codopant": "Ce", "share": 25}, "added_cations_1e14_per_cm2": {"Ce": 1.81, "W": 5.44}, "method": "Learned potentials made this structure. NEP89 quenched the two films, and PET-MAD relaxed them, and then, with every mass set to 25 u, melted the middle of the stack at 5000 K, held it at 3200 K for 4.5 ps, cooled it to 1400 K in 9 ps and then to 100 K, and relaxed it. r²SCAN at 500 eV (PAW, Γ point, dipole correction) then relaxed it for up to 12 steps, towards 0.12 eV/Å. Atoms tagged 0 stayed where the potentials put them, and those tagged 2 moved as one body. The undoped stacks' and crystalline oxides' values were calculated beforehand in the DFT code, with the same PAW files. A threshold shift is the vacuum step of a blank, which is the same stack with a layer of HfO₂, less this stack's.", "check_against_measurements": "This method missed its check: for six elements, differences between mean shifts were 0.32 V off, where 0.25 was allowed and predicting no change gives 0.44. That supports a large change's direction, and not its size. The other quantities are unchecked. No measured shift was compared for Ce. No measured shift was compared for W.", "limits": "There is no silicon channel, gate metal or fixed charge, and the layer was put at the interface by hand. The potentials have no explicit long-range electrostatics. PET-MAD's energies favour large dipoles more than r²SCAN's do, so it probably exaggerates differences between layers. The slab's free faces can set its gap. The melt's height is fixed by an assumed volume for each oxide, which the added thickness mostly repeats.", "note": "This is one small glass. Its step scatters from glass to glass by 0.6 to 1.2 V, depending on the layer, so only the mean of many is a prediction. A state's shares are as the DFT code divides it among the atoms, and another division would give other shares.", "zero_of_the_shifts": "The blank only adds HfO₂ to HfO₂, which should shift nothing, yet its vacuum step lies 0.26 ± 0.05 V from that of the stack with no layer, for an unknown cause. So the zero of these shifts is unsure by about that much, and those from the blank were mostly more negative than the measured ones.", "threshold_shift_of_all_cells_V": {"mean": -0.38, "standard_error": 0.066, "cells": 123, "mean_from_the_stack_with_no_layer": -0.108}, "r2SCAN": {"vacuum_step_hafnia_less_silica_eV": 0.038, "slab_gap_eV": 0.547, "highest_filled_state_shares": {"O": 0.95, "Si": 0.0, "Hf": 0.05, "W": 0.0, "Ce": 0.0}, "lowest_empty_state_shares": {"O": 0.04, "Si": 0.0, "Hf": 0.0, "W": 0.0, "Ce": 0.95}, "threshold_shift_V": -1.328, "largest_force_left_eV_per_angstrom": 0.719, "dopants": {"Ce": {"effective_coordination_number": 3.22, "oxygen_bond_angstrom": 2.028, "share_of_its_oxygens_on_Si": 0.5, "share_of_its_oxygens_on_Hf": 0.0}, "W": {"effective_coordination_number": 4.27, "oxygen_bond_angstrom": 1.813, "share_of_its_oxygens_on_Si": 0.12, "share_of_its_oxygens_on_Hf": 0.42}}, "Si_O_Si_bridges": 44, "oxygens_on_one_Si": 8, "O_O_bonds": 0}, "structure_from_the_learned_potentials": {"cell_angstrom": [10.5, 10.5, 31.0], "elements": "O Si O Si O O O Si Si Si Si O O O O O O O Si O O O O O O O O Si Si O O O Si Si Si Si O O O O O Si O Si Si O O Si O O O Si Si Si O O Si O O O O O O O O O O Si Si O O Si O O O Hf Hf O O O O Hf Hf O O Hf O O O Hf Hf O Hf O O O O O O Hf Hf Hf O Hf Hf O O O O O O O O O Hf Hf Hf O O O O Hf Hf O O O Hf O O Hf O Hf Hf O Hf O O O O Hf O O O O O W O O O O W W O O O O Ce O W O O O W O O O O O O O O O W Ce", "tags": "000111001000100001110011001000101100001100001110000111111100111110111110122111221122221221111121112222111211111111122221222222111121212122122222111111111111111111111111111111", "positions_angstrom": [[5.39, 8.342, 6.054], [2.246, 3.444, 6.138], [2.34, 6.485, 8.122], [3.578, 8.891, 11.135], [9.08, 5.216, 10.918], [5.65, 6.719, 12.965], [1.194, 2.421, 5.421], [0.856, 8.887, 6.637], [7.748, 4.49, 10.305], [4.861, 2.137, 6.753], [2.404, 6.354, 6.493], [0.125, 1.775, 7.746], [9.491, 9.68, 10.747], [1.341, 10.381, 6.199], [5.27, 7.155, 8.37], [6.27, 3.005, 6.765], [5.158, 4.375, 8.613], [3.175, 3.792, 10.015], [2.076, 1.139, 11.299], [3.904, 4.939, 12.191], [3.773, 2.955, 5.846], [7.704, 4.504, 8.649], [7.267, 9.76, 14.92], [5.49, 6.326, 16.845], [3.962, 6.274, 6.124], [1.108, 8.76, 8.234], [2.525, 8.07, 10.252], [6.443, 4.4, 7.618], [5.823, 9.786, 6.668], [7.312, 9.922, 6.079], [7.217, 0.455, 10.331], [1.628, 7.661, 5.898], [5.557, 5.229, 12.319], [6.778, 1.79, 11.137], [0.986, 2.712, 8.726], [5.941, 8.342, 9.226], [6.418, 5.698, 6.625], [5.719, 9.681, 8.297], [3.236, 10.484, 11.174], [8.445, 1.5, 15.461], [4.353, 1.982, 8.304], [0.433, 1.247, 6.242], [5.031, 0.62, 6.194], [8.786, 10.09, 6.632], [10.351, 9.686, 12.12], [5.063, 8.592, 10.579], [0.555, 8.288, 12.411], [1.553, 7.498, 9.136], [9.752, 8.802, 6.369], [9.444, 0.815, 5.78], [1.853, 4.984, 5.803], [2.753, 3.983, 11.551], [0.108, 5.137, 10.411], [4.559, 7.648, 13.707], [0.86, 0.452, 12.078], [2.57, 2.475, 12.139], [5.724, 9.854, 15.493], [5.357, 2.443, 10.614], [0.121, 3.906, 9.373], [8.699, 10.322, 8.247], [7.508, 8.382, 9.617], [6.423, 5.232, 10.93], [9.04, 6.214, 17.383], [0.397, 6.602, 9.808], [1.567, 1.69, 9.86], [2.088, 3.343, 7.737], [1.304, 4.848, 11.578], [8.25, 9.861, 9.733], [4.521, 3.131, 9.409], [7.862, 2.952, 10.783], [6.71, 1.476, 12.701], [5.295, 6.881, 6.768], [1.242, 5.763, 19.729], [7.707, 0.617, 25.575], [7.378, 9.367, 23.762], [4.905, 5.944, 21.467], [9.225, 8.041, 18.151], [3.575, 0.608, 21.596], [10.147, 0.622, 25.524], [4.85, 9.374, 23.566], [2.079, 1.871, 16.33], [2.084, 4.016, 20.257], [1.016, 4.117, 24.051], [2.456, 4.116, 25.577], [4.897, 7.622, 25.524], [8.852, 5.867, 25.151], [3.15, 4.885, 17.498], [7.706, 4.117, 25.579], [2.129, 2.367, 23.763], [4.772, 2.313, 21.417], [5.546, 7.802, 18.358], [3.641, 4.306, 21.454], [7.165, 4.165, 20.1], [3.349, 2.417, 19.919], [2.457, 0.616, 25.577], [8.455, 9.898, 21.135], [7.475, 8.398, 18.878], [0.252, 0.205, 15.844], [7.379, 2.369, 23.764], [3.601, 5.867, 25.152], [3.602, 9.366, 25.151], [6.266, 4.119, 24.052], [10.262, 7.882, 19.842], [10.33, 5.93, 21.363], [10.326, 9.448, 21.391], [2.129, 9.367, 23.762], [6.044, 0.583, 21.923], [3.563, 7.621, 18.3], [5.366, 0.92, 15.445], [3.424, 7.225, 20.995], [0.872, 4.261, 21.824], [6.142, 4.131, 21.876], [0.996, 8.679, 17.653], [8.622, 5.394, 20.645], [6.899, 0.059, 20.173], [1.015, 0.617, 24.051], [8.852, 2.368, 25.152], [10.147, 4.123, 25.521], [10.101, 2.374, 23.567], [0.675, 7.643, 22.025], [7.707, 7.617, 25.576], [1.016, 7.618, 24.049], [8.852, 9.367, 25.151], [2.456, 7.616, 25.575], [10.1, 9.376, 23.565], [10.1, 5.876, 23.565], [4.211, 9.132, 21.557], [2.2, 9.3, 20.512], [0.849, 0.591, 21.891], [2.008, 7.652, 19.423], [2.129, 5.866, 23.762], [2.071, 0.838, 20.195], [6.266, 7.617, 24.051], [5.781, 7.708, 21.982], [6.266, 0.617, 24.05], [0.284, 6.638, 14.875], [7.379, 5.866, 23.765], [10.148, 7.622, 25.522], [5.878, 5.789, 19.693], [3.602, 2.366, 25.153], [4.851, 2.373, 23.568], [4.896, 4.121, 25.524], [4.897, 0.619, 25.523], [4.85, 5.876, 23.567], [9.417, 10.062, 13.417], [9.581, 1.733, 19.093], [6.163, 4.132, 13.287], [9.63, 2.618, 17.516], [8.798, 2.693, 20.342], [2.634, 0.255, 18.269], [8.982, 10.351, 15.172], [1.75, 10.163, 16.819], [6.206, 2.222, 19.996], [0.412, 4.458, 16.746], [7.606, 4.069, 18.077], [9.024, 9.113, 16.517], [6.518, 2.495, 14.572], [2.819, 9.503, 15.671], [4.177, 5.31, 16.161], [2.624, 4.485, 14.854], [5.252, 9.366, 19.851], [5.608, 9.145, 16.916], [8.964, 4.445, 16.966], [0.865, 2.515, 19.572], [5.072, 9.008, 14.287], [0.045, 0.159, 19.455], [0.37, 2.917, 14.374], [3.716, 6.723, 14.773], [3.435, 8.126, 12.594], [8.12, 0.731, 18.648], [8.245, 4.253, 15.415], [5.083, 3.856, 15.822], [1.414, 3.367, 15.643], [1.49, 6.672, 13.53]]}, "structure_after_r2SCAN": {"cell_angstrom": [10.5, 10.5, 31.0], "elements": "O Si O Si O O O Si Si Si Si O O O O O O O Si O O O O O O O O Si Si O O O Si Si Si Si O O O O O Si O Si Si O O Si O O O Si Si Si O O Si O O O O O O O O O O Si Si O O Si O O O Hf Hf O O O O Hf Hf O O Hf O O O Hf Hf O Hf O O O O O O Hf Hf Hf O Hf Hf O O O O O O O O O Hf Hf Hf O O O O Hf Hf O O O Hf O O Hf O Hf Hf O Hf O O O O Hf O O O O O W O O O O W W O O O O Ce O W O O O W O O O O O O O O O W Ce", "tags": "000111001000100001110011001000101100001100001110000111111100111110111110122111221122221221111121112222111211111111122221222222111121212122122222111111111111111111111111111111", "positions_angstrom": [[5.39, 8.342, 6.054], [2.246, 3.444, 6.138], [2.34, 6.485, 8.122], [3.565, 8.919, 11.124], [9.079, 5.223, 10.914], [5.624, 6.789, 12.939], [1.194, 2.421, 5.421], [0.856, 8.887, 6.637], [7.738, 4.506, 10.31], [4.861, 2.137, 6.753], [2.404, 6.354, 6.493], [0.125, 1.775, 7.746], [9.496, 9.737, 10.724], [1.341, 10.381, 6.199], [5.27, 7.155, 8.37], [6.27, 3.005, 6.765], [5.158, 4.375, 8.613], [3.163, 3.799, 10.005], [2.054, 1.16, 11.313], [3.899, 4.988, 12.151], [3.773, 2.955, 5.846], [7.704, 4.504, 8.649], [7.435, 9.511, 15.054], [5.278, 6.438, 16.998], [3.962, 6.274, 6.124], [1.108, 8.76, 8.234], [2.528, 8.053, 10.262], [6.443, 4.4, 7.618], [5.823, 9.786, 6.668], [7.312, 9.922, 6.079], [7.205, 0.488, 10.346], [1.628, 7.661, 5.898], [5.538, 5.301, 12.291], [6.753, 1.811, 11.173], [0.986, 2.712, 8.726], [5.941, 8.342, 9.226], [6.418, 5.698, 6.625], [5.719, 9.681, 8.297], [3.212, 10.505, 11.147], [8.552, 1.614, 15.25], [4.353, 1.982, 8.304], [0.433, 1.247, 6.242], [5.031, 0.62, 6.194], [8.786, 10.09, 6.632], [10.297, 9.735, 12.136], [5.047, 8.606, 10.567], [0.554, 8.334, 12.326], [1.553, 7.498, 9.136], [9.752, 8.802, 6.369], [9.444, 0.815, 5.78], [1.853, 4.984, 5.803], [2.749, 4.012, 11.543], [0.106, 5.142, 10.404], [4.572, 7.735, 13.716], [0.841, 0.486, 12.101], [2.579, 2.501, 12.137], [5.887, 9.817, 15.557], [5.34, 2.459, 10.62], [0.121, 3.906, 9.373], [8.699, 10.322, 8.247], [7.502, 8.405, 9.627], [6.42, 5.284, 10.911], [9.124, 6.548, 17.284], [0.388, 6.601, 9.787], [1.558, 1.701, 9.866], [2.088, 3.343, 7.737], [1.3, 4.862, 11.56], [8.237, 9.892, 9.742], [4.512, 3.133, 9.41], [7.835, 2.979, 10.817], [6.638, 1.533, 12.741], [5.295, 6.881, 6.768], [1.0, 6.172, 19.906], [7.398, 1.076, 25.759], [7.07, 9.826, 23.946], [4.626, 6.372, 21.682], [9.143, 8.356, 18.215], [3.327, 1.038, 21.716], [9.838, 1.081, 25.708], [4.541, 9.832, 23.75], [1.75, 1.972, 16.197], [1.762, 4.424, 20.487], [0.707, 4.576, 24.235], [2.147, 4.575, 25.761], [4.588, 8.081, 25.708], [8.543, 6.326, 25.335], [2.927, 5.036, 17.417], [7.398, 4.576, 25.764], [1.82, 2.826, 23.947], [4.458, 2.795, 21.6], [5.406, 7.99, 18.54], [3.349, 4.736, 21.658], [6.921, 4.608, 20.288], [3.047, 2.865, 20.099], [2.148, 1.075, 25.761], [8.145, 10.316, 21.22], [7.383, 8.288, 18.871], [0.43, -0.048, 15.412], [7.07, 2.827, 23.948], [3.292, 6.325, 25.336], [3.293, 9.824, 25.335], [5.957, 4.578, 24.236], [10.065, 8.315, 19.956], [10.059, 6.384, 21.563], [10.017, 9.885, 21.547], [1.82, 9.826, 23.946], [5.754, 1.051, 22.11], [3.412, 7.853, 18.516], [5.634, 0.918, 15.471], [3.163, 7.662, 21.218], [0.561, 4.709, 22.031], [5.872, 4.588, 22.052], [0.957, 8.977, 17.744], [8.344, 5.833, 20.888], [6.588, 0.627, 20.381], [0.706, 1.076, 24.236], [8.544, 2.827, 25.336], [9.838, 4.581, 25.705], [9.792, 2.833, 23.751], [0.389, 8.109, 22.19], [7.398, 8.076, 25.76], [0.708, 8.076, 24.233], [8.543, 9.826, 25.335], [2.147, 8.075, 25.759], [9.792, 9.835, 23.749], [9.791, 6.335, 23.75], [4.0, 9.57, 21.691], [2.036, 9.732, 20.593], [0.582, 0.992, 22.035], [1.832, 8.039, 19.586], [1.82, 6.325, 23.946], [1.8, 1.253, 20.335], [5.957, 8.076, 24.235], [5.52, 8.134, 22.155], [5.957, 1.076, 24.234], [0.436, 7.192, 14.977], [7.07, 6.325, 23.949], [9.839, 8.081, 25.706], [5.585, 6.164, 19.869], [3.293, 2.825, 25.337], [4.542, 2.832, 23.752], [4.588, 4.58, 25.708], [4.588, 1.078, 25.707], [4.541, 6.335, 23.751], [9.32, 10.027, 13.387], [9.296, 2.112, 19.271], [6.142, 4.211, 13.266], [9.393, 2.988, 17.661], [8.51, 3.072, 20.527], [2.318, 0.717, 18.364], [9.038, 10.442, 15.212], [1.726, 10.431, 16.862], [5.894, 2.71, 20.171], [0.206, 4.617, 16.475], [7.506, 4.615, 18.265], [9.014, 9.962, 17.001], [6.496, 2.63, 14.611], [3.098, 9.795, 16.08], [4.068, 5.426, 16.183], [2.514, 4.6, 14.762], [5.158, 9.722, 19.981], [5.624, 9.194, 16.987], [8.808, 4.772, 17.04], [0.56, 2.938, 19.757], [5.124, 9.064, 14.333], [-0.244, 0.554, 19.624], [0.244, 3.164, 14.09], [3.693, 6.824, 14.757], [3.436, 8.228, 12.619], [7.8, 1.192, 18.8], [7.98, 4.49, 15.546], [4.978, 3.951, 15.841], [1.222, 3.514, 15.446], [1.457, 6.814, 13.551]]}, "run_times": ["melt and quench of 2 cells with the learned potential PET-MAD, 64 runs (174 atoms): 2,205 to 5,605 s each on 4 vCPUs (AMD EPYC, Intel Xeon).", "r²SCAN relaxation, 128 runs (174 atoms): 479 to 16,549 s each on 16 vCPUs (AMD EPYC, Intel Xeon).", "HSE06 single point, 4 runs (174 atoms): 662 to 1,140 s each on 16 vCPUs (AMD EPYC, Intel Xeon)."]}